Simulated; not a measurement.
{"series": "On fluorinated monoclinic HfO₂(-111), with 18.3 F per nm², M(CH₃)₃ hands one CH₃ to one Hf atom, and leaves with one of the surface's halogen atoms", "what_changes": "the central atom M", "about": "These values are gathered from the members' own records, and the series may have further members that aren't given here. A pair of members is compared in the methods that have both. The methods disagree on it if two put it in opposite orders, each by more than any stated margin, and it's otherwise too close to tell if one is within that margin. Signs are counted likewise. A percentage is null where the mean size is within the margin. Agreement between methods doesn't show that they're right.", "quantities": [{"quantity": "the barrier from the lowest earlier minimum on the surface to the saddle, in eV", "methods_and_checks": ["A model of a step in thermal atomic layer etching. Materials and reagents are varied systematically, so this pair needn't be a known or workable etch. A star marks what is bound to the surface. Each gas is the one written molecule, though some would condense or form dimers, as those of Al and Ga do strongly. Plane-wave PAW DFT on slabs in the DFT code, with no zero-point terms. A learned potential proposed the structures, r²SCAN+rVV10 converged them, and any other method is a single point on those. This sort missed our check against the temperatures at which chlorosilanes begin to exchange Cl for F on fluoride powders, which tests only an order. Over 14 cases, the path's highest point over the free reagent in r²SCAN+rVV10 put 16 of 22 like pairs (73%) in the measured order, where the mark was 75% and chance gives 50%. No other reagent or sort of surface was tested. Si(CH₃)₄, which doesn't react, lay above SiCl₄ on 5 of the 5 fluorides that have both values, where the mark was 5 of 6. No single step's measured barrier was found. RPBE has no dispersion term, so can put a state that dispersion binds, as it does a large adsorbed molecule, far too high. The methods' agreement is therefore also counted without it. A search with twice the effort and another seed led DFT to a highest saddle or a product over 0.1 eV lower in 8 of 28 repeated cases (by up to 1.19 eV), and to another sort of outcome in 3. On bare oxides alone, it found a lower one in 4 of 7. "], "members": [{"member": "Al", "note": "No reliable value was found."}, {"member": "B", "note": "F* + B(CH₃)₃ → CH₃* + BF(CH₃)₂. B goes to a terminal F of the same Hf atom. It's on the prepared surface, which can rebuild to a lower form. Its own record lists a doubt.", "r²SCAN+rVV10": 1.29, "HSE06-D3(BJ)": 1.32, "rev-vdW-DF2": 1.32, "RPBE": 1.69, "ωB97M-V": 1.3}, {"member": "Ga", "note": "F* + Ga(CH₃)₃ → CH₃* + GaF(CH₃)₂. Ga goes to a terminal F of the same Hf atom. In r²SCAN+rVV10 this path's own products lie 0.9 eV above the saddle. It's on the prepared surface, which can rebuild to a lower form. Its own record lists a doubt. ", "r²SCAN+rVV10": 0.65, "HSE06-D3(BJ)": 0.65, "rev-vdW-DF2": 0.65, "RPBE": 0.9, "ωB97M-V": 0.71}, {"member": "In", "note": "F* + In(CH₃)₃ → CH₃* + InF(CH₃)₂. In goes to a terminal F of the same Hf atom. Another pose relaxed to a reacted state, so there may be an easier way. In r²SCAN+rVV10 this path's own products lie 1.2 eV above the saddle. In r²SCAN+rVV10 another proposed path, which wasn't followed, has a saddle 0.6 eV lower. It's on the prepared surface, which can rebuild to a lower form. Its own record lists a doubt.", "r²SCAN+rVV10": 0.47, "HSE06-D3(BJ)": 0.53, "rev-vdW-DF2": 0.51, "RPBE": 0.77, "ωB97M-V": 0.54}], "agreement": {"margin": 0.03, "all methods but RPBE": {"on_each_member's_sign": {"agree": 3, "disagree": 0}, "on_each_pair's_order": {"agree": 3, "disagree": 0}}, "all methods": {"on_each_member's_sign": {"agree": 3, "disagree": 0}, "on_each_pair's_order": {"agree": 3, "disagree": 0}}, "HSE06-D3(BJ) against r²SCAN+rVV10": {"on_each_member's_sign": {"agree": 3, "disagree": 0}, "on_each_pair's_order": {"agree": 3, "disagree": 0}, "mean_difference": 0.03, "mean_absolute_difference_as_percent_of_the_mean_size": 3.7, "mean_absolute_difference_in_changes_between_members_as_percent_of_their_mean_size": 7.3}, "rev-vdW-DF2 against r²SCAN+rVV10": {"on_each_member's_sign": {"agree": 3, "disagree": 0}, "on_each_pair's_order": {"agree": 3, "disagree": 0}, "mean_difference": 0.0233, "mean_absolute_difference_as_percent_of_the_mean_size": 2.9, "mean_absolute_difference_in_changes_between_members_as_percent_of_their_mean_size": 4.9}, "ωB97M-V against r²SCAN+rVV10": {"on_each_member's_sign": {"agree": 3, "disagree": 0}, "on_each_pair's_order": {"agree": 3, "disagree": 0}, "mean_difference": 0.0467, "mean_absolute_difference_as_percent_of_the_mean_size": 5.8, "mean_absolute_difference_in_changes_between_members_as_percent_of_their_mean_size": 7.3}, "RPBE against r²SCAN+rVV10": {"on_each_member's_sign": {"agree": 3, "disagree": 0}, "on_each_pair's_order": {"agree": 3, "disagree": 0}, "mean_difference": 0.317, "mean_absolute_difference_as_percent_of_the_mean_size": 39.4, "mean_absolute_difference_in_changes_between_members_as_percent_of_their_mean_size": 18.3}}}, {"quantity": "the largest rise on the whole way from the reactants to the products, any desorption included, in eV", "methods_and_checks": ["A model of a step in thermal atomic layer etching. Materials and reagents are varied systematically, so this pair needn't be a known or workable etch. A star marks what is bound to the surface. Each gas is the one written molecule, though some would condense or form dimers, as those of Al and Ga do strongly. Plane-wave PAW DFT on slabs in the DFT code, with no zero-point terms. A learned potential proposed the structures, r²SCAN+rVV10 converged them, and any other method is a single point on those. This sort missed our check against the temperatures at which chlorosilanes begin to exchange Cl for F on fluoride powders, which tests only an order. Over 14 cases, the path's highest point over the free reagent in r²SCAN+rVV10 put 16 of 22 like pairs (73%) in the measured order, where the mark was 75% and chance gives 50%. No other reagent or sort of surface was tested. Si(CH₃)₄, which doesn't react, lay above SiCl₄ on 5 of the 5 fluorides that have both values, where the mark was 5 of 6. No single step's measured barrier was found. RPBE has no dispersion term, so can put a state that dispersion binds, as it does a large adsorbed molecule, far too high. The methods' agreement is therefore also counted without it. A search with twice the effort and another seed led DFT to a highest saddle or a product over 0.1 eV lower in 8 of 28 repeated cases (by up to 1.19 eV), and to another sort of outcome in 3. On bare oxides alone, it found a lower one in 4 of 7. "], "members": [{"member": "Al", "note": "F* + Al(CH₃)₃ → CH₃* + AlF(CH₃)₂. Al goes to a terminal F of the same Hf atom. The Al–F bond is already made at the path's start, and its forming may have a barrier. In r²SCAN+rVV10 this path's own products lie 0.7 eV above the saddle. It's on the prepared surface, which can rebuild to a lower form. In r²SCAN+rVV10 it is the leaving molecule's desorption (with any later settling of the surface), after the exchange, from the most strongly bound state that a separate search found, into which no path was calculated. Along the path alone it's 1.50 eV. Its own record lists a doubt.", "r²SCAN+rVV10": 1.95, "HSE06-D3(BJ)": 1.99, "rev-vdW-DF2": 1.57, "RPBE": 1.17, "ωB97M-V": 1.92}, {"member": "B", "note": "F* + B(CH₃)₃ → CH₃* + BF(CH₃)₂. B goes to a terminal F of the same Hf atom. It's on the prepared surface, which can rebuild to a lower form. Its own record lists a doubt.", "r²SCAN+rVV10": 1.29, "HSE06-D3(BJ)": 1.32, "rev-vdW-DF2": 1.32, "RPBE": 1.98, "ωB97M-V": 1.3}, {"member": "Ga", "note": "F* + Ga(CH₃)₃ → CH₃* + GaF(CH₃)₂. Ga goes to a terminal F of the same Hf atom. In r²SCAN+rVV10 this path's own products lie 0.9 eV above the saddle. It's on the prepared surface, which can rebuild to a lower form. In r²SCAN+rVV10 it is the leaving molecule's desorption (with any later settling of the surface), after the exchange, from the most strongly bound state that a separate search found, into which no path was calculated. Along the path alone it's 1.58 eV. Its own record lists a doubt.", "r²SCAN+rVV10": 1.99, "HSE06-D3(BJ)": 2.18, "rev-vdW-DF2": 1.96, "RPBE": 1.93, "ωB97M-V": 1.93}, {"member": "In", "note": "F* + In(CH₃)₃ → CH₃* + InF(CH₃)₂. In goes to a terminal F of the same Hf atom. Another pose relaxed to a reacted state, so there may be an easier way. In r²SCAN+rVV10 this path's own products lie 1.2 eV above the saddle. In r²SCAN+rVV10 another proposed path, which wasn't followed, has a saddle 0.6 eV lower. It's on the prepared surface, which can rebuild to a lower form. In r²SCAN+rVV10 it is the leaving molecule's desorption (with any later settling of the surface), after the exchange, from the most strongly bound state that a separate search found, into which no path was calculated. Along the path alone it's 1.99 eV. Its own record lists a doubt.", "r²SCAN+rVV10": 2.54, "HSE06-D3(BJ)": 2.59, "rev-vdW-DF2": 2.15, "RPBE": 1.66, "ωB97M-V": 2.54}], "agreement": {"margin": 0.03, "all methods but RPBE": {"on_each_member's_sign": {"agree": 4, "disagree": 0}, "on_each_pair's_order": {"agree": 5, "disagree": 0, "too_close_to_tell": 1}}, "all methods": {"on_each_member's_sign": {"agree": 4, "disagree": 0}, "on_each_pair's_order": {"agree": 1, "disagree": 4, "too_close_to_tell": 1}}, "HSE06-D3(BJ) against r²SCAN+rVV10": {"on_each_member's_sign": {"agree": 4, "disagree": 0}, "on_each_pair's_order": {"agree": 6, "disagree": 0}, "mean_difference": 0.0775, "mean_absolute_difference_as_percent_of_the_mean_size": 4.0, "mean_absolute_difference_in_changes_between_members_as_percent_of_their_mean_size": 12.9}, "rev-vdW-DF2 against r²SCAN+rVV10": {"on_each_member's_sign": {"agree": 4, "disagree": 0}, "on_each_pair's_order": {"agree": 6, "disagree": 0}, "mean_difference": -0.193, "mean_absolute_difference_as_percent_of_the_mean_size": 10.7, "mean_absolute_difference_in_changes_between_members_as_percent_of_their_mean_size": 42.5}, "ωB97M-V against r²SCAN+rVV10": {"on_each_member's_sign": {"agree": 4, "disagree": 0}, "on_each_pair's_order": {"agree": 5, "disagree": 0, "too_close_to_tell": 1}, "mean_difference": -0.02, "mean_absolute_difference_as_percent_of_the_mean_size": 1.3, "mean_absolute_difference_in_changes_between_members_as_percent_of_their_mean_size": 6.3}, "RPBE against r²SCAN+rVV10": {"on_each_member's_sign": {"agree": 4, "disagree": 0}, "on_each_pair's_order": {"agree": 2, "disagree": 4}, "mean_difference": -0.258, "mean_absolute_difference_as_percent_of_the_mean_size": 31.0, "mean_absolute_difference_in_changes_between_members_as_percent_of_their_mean_size": 143.3}}}, {"quantity": "the saddle's energy from the gas, in eV", "methods_and_checks": ["A model of a step in thermal atomic layer etching. Materials and reagents are varied systematically, so this pair needn't be a known or workable etch. A star marks what is bound to the surface. Each gas is the one written molecule, though some would condense or form dimers, as those of Al and Ga do strongly. Plane-wave PAW DFT on slabs in the DFT code, with no zero-point terms. A learned potential proposed the structures, r²SCAN+rVV10 converged them, and any other method is a single point on those. This sort missed our check against the temperatures at which chlorosilanes begin to exchange Cl for F on fluoride powders, which tests only an order. Over 14 cases, the path's highest point over the free reagent in r²SCAN+rVV10 put 16 of 22 like pairs (73%) in the measured order, where the mark was 75% and chance gives 50%. No other reagent or sort of surface was tested. Si(CH₃)₄, which doesn't react, lay above SiCl₄ on 5 of the 5 fluorides that have both values, where the mark was 5 of 6. No single step's measured barrier was found. RPBE has no dispersion term, so can put a state that dispersion binds, as it does a large adsorbed molecule, far too high. The methods' agreement is therefore also counted without it. A search with twice the effort and another seed led DFT to a highest saddle or a product over 0.1 eV lower in 8 of 28 repeated cases (by up to 1.19 eV), and to another sort of outcome in 3. On bare oxides alone, it found a lower one in 4 of 7. "], "members": [{"member": "Al", "note": "F* + Al(CH₃)₃ → CH₃* + AlF(CH₃)₂. Al goes to a terminal F of the same Hf atom. The Al–F bond is already made at the path's start, and its forming may have a barrier. In r²SCAN+rVV10 this path's own products lie 0.7 eV above the saddle. It's on the prepared surface, which can rebuild to a lower form. Its own record lists a doubt.", "r²SCAN+rVV10": -0.44, "HSE06-D3(BJ)": -0.51, "rev-vdW-DF2": -0.26, "RPBE": 0.7, "ωB97M-V": -0.45}, {"member": "B", "note": "F* + B(CH₃)₃ → CH₃* + BF(CH₃)₂. B goes to a terminal F of the same Hf atom. It's on the prepared surface, which can rebuild to a lower form. Its own record lists a doubt.", "r²SCAN+rVV10": 0.89, "HSE06-D3(BJ)": 0.87, "rev-vdW-DF2": 1.01, "RPBE": 1.98, "ωB97M-V": 0.87}, {"member": "Ga", "note": "F* + Ga(CH₃)₃ → CH₃* + GaF(CH₃)₂. Ga goes to a terminal F of the same Hf atom. In r²SCAN+rVV10 this path's own products lie 0.9 eV above the saddle. It's on the prepared surface, which can rebuild to a lower form. Its own record lists a doubt.", "r²SCAN+rVV10": 0.06, "HSE06-D3(BJ)": 0.01, "rev-vdW-DF2": 0.23, "RPBE": 1.15, "ωB97M-V": 0.1}, {"member": "In", "note": "F* + In(CH₃)₃ → CH₃* + InF(CH₃)₂. In goes to a terminal F of the same Hf atom. Another pose relaxed to a reacted state, so there may be an easier way. In r²SCAN+rVV10 this path's own products lie 1.2 eV above the saddle. In r²SCAN+rVV10 another proposed path, which wasn't followed, has a saddle 0.6 eV lower. It's on the prepared surface, which can rebuild to a lower form. Its own record lists a doubt.", "r²SCAN+rVV10": -0.17, "HSE06-D3(BJ)": -0.18, "rev-vdW-DF2": 0.06, "RPBE": 1.07, "ωB97M-V": -0.12}], "agreement": {"margin": 0.03, "all methods but RPBE": {"on_each_member's_sign": {"agree": 2, "disagree": 1, "too_close_to_tell": 1}, "on_each_pair's_order": {"agree": 6, "disagree": 0}}, "all methods": {"on_each_member's_sign": {"agree": 1, "disagree": 2, "too_close_to_tell": 1}, "on_each_pair's_order": {"agree": 6, "disagree": 0}}, "HSE06-D3(BJ) against r²SCAN+rVV10": {"on_each_member's_sign": {"agree": 3, "disagree": 0, "too_close_to_tell": 1}, "on_each_pair's_order": {"agree": 6, "disagree": 0}, "mean_difference": -0.0375, "mean_absolute_difference_as_percent_of_the_mean_size": 9.6, "mean_absolute_difference_in_changes_between_members_as_percent_of_their_mean_size": 5.0}, "rev-vdW-DF2 against r²SCAN+rVV10": {"on_each_member's_sign": {"agree": 3, "disagree": 1}, "on_each_pair's_order": {"agree": 6, "disagree": 0}, "mean_difference": 0.175, "mean_absolute_difference_as_percent_of_the_mean_size": 44.9, "mean_absolute_difference_in_changes_between_members_as_percent_of_their_mean_size": 8.1}, "ωB97M-V against r²SCAN+rVV10": {"on_each_member's_sign": {"agree": 4, "disagree": 0}, "on_each_pair's_order": {"agree": 6, "disagree": 0}, "mean_difference": 0.015, "mean_absolute_difference_as_percent_of_the_mean_size": 7.7, "mean_absolute_difference_in_changes_between_members_as_percent_of_their_mean_size": 6.2}, "RPBE against r²SCAN+rVV10": {"on_each_member's_sign": {"agree": 2, "disagree": 2}, "on_each_pair's_order": {"agree": 6, "disagree": 0}, "mean_difference": 1.14, "mean_absolute_difference_as_percent_of_the_mean_size": 292.3, "mean_absolute_difference_in_changes_between_members_as_percent_of_their_mean_size": 11.8}}}, {"quantity": "the adsorption energy, in eV", "methods_and_checks": ["A model of a step in thermal atomic layer etching. Materials and reagents are varied systematically, so this pair needn't be a known or workable etch. A star marks what is bound to the surface. Each gas is the one written molecule, though some would condense or form dimers, as those of Al and Ga do strongly. Plane-wave PAW DFT on slabs in the DFT code, with no zero-point terms. A learned potential proposed the structures, r²SCAN+rVV10 converged them, and any other method is a single point on those. This sort missed our check against the temperatures at which chlorosilanes begin to exchange Cl for F on fluoride powders, which tests only an order. Over 14 cases, the path's highest point over the free reagent in r²SCAN+rVV10 put 16 of 22 like pairs (73%) in the measured order, where the mark was 75% and chance gives 50%. No other reagent or sort of surface was tested. Si(CH₃)₄, which doesn't react, lay above SiCl₄ on 5 of the 5 fluorides that have both values, where the mark was 5 of 6. No single step's measured barrier was found. RPBE has no dispersion term, so can put a state that dispersion binds, as it does a large adsorbed molecule, far too high. The methods' agreement is therefore also counted without it. A search with twice the effort and another seed led DFT to a highest saddle or a product over 0.1 eV lower in 8 of 28 repeated cases (by up to 1.19 eV), and to another sort of outcome in 3. On bare oxides alone, it found a lower one in 4 of 7. "], "members": [{"member": "Al", "note": "F* + Al(CH₃)₃ → CH₃* + AlF(CH₃)₂. The gas is bound as an adduct, by its Al to the surface's F. It's on the prepared surface, which can rebuild to a lower form. Its own record lists a doubt. In the adsorbed complex, from which the barrier counts, F131 has swung 2.7 Å aside to bridge to Hf104, and a CH₃ already bridges to the reacting atom, with its Al–C bond 18% longer than in the gas. The barrier includes undoing both. No path straight on from that complex was calculated, so the exchange may be easier. In rev-vdW-DF2 and RPBE the path's start lies below that complex. ", "r²SCAN+rVV10": -0.92, "HSE06-D3(BJ)": -0.95, "rev-vdW-DF2": -0.56, "RPBE": 0.72, "ωB97M-V": -0.95}, {"member": "B", "note": "F* + B(CH₃)₃ → CH₃* + BF(CH₃)₂. It's on the prepared surface, which can rebuild to a lower form. Its own record lists a doubt.", "r²SCAN+rVV10": -0.4, "HSE06-D3(BJ)": -0.45, "rev-vdW-DF2": -0.31, "RPBE": 0.29, "ωB97M-V": -0.43}, {"member": "Ga", "note": "F* + Ga(CH₃)₃ → CH₃* + GaF(CH₃)₂. It's on the prepared surface, which can rebuild to a lower form. Its own record lists a doubt. ", "r²SCAN+rVV10": -0.58, "HSE06-D3(BJ)": -0.64, "rev-vdW-DF2": -0.42, "RPBE": 0.25, "ωB97M-V": -0.6}, {"member": "In", "note": "No reliable value was found."}], "agreement": {"margin": 0.03, "all methods but RPBE": {"on_each_member's_sign": {"agree": 3, "disagree": 0}, "on_each_pair's_order": {"agree": 3, "disagree": 0}}, "all methods": {"on_each_member's_sign": {"agree": 0, "disagree": 3}, "on_each_pair's_order": {"agree": 1, "disagree": 2}}, "HSE06-D3(BJ) against r²SCAN+rVV10": {"on_each_member's_sign": {"agree": 3, "disagree": 0}, "on_each_pair's_order": {"agree": 3, "disagree": 0}, "mean_difference": -0.0467, "mean_absolute_difference_as_percent_of_the_mean_size": 7.4, "mean_absolute_difference_in_changes_between_members_as_percent_of_their_mean_size": 5.8}, "rev-vdW-DF2 against r²SCAN+rVV10": {"on_each_member's_sign": {"agree": 3, "disagree": 0}, "on_each_pair's_order": {"agree": 3, "disagree": 0}, "mean_difference": 0.203, "mean_absolute_difference_as_percent_of_the_mean_size": 32.1, "mean_absolute_difference_in_changes_between_members_as_percent_of_their_mean_size": 51.9}, "ωB97M-V against r²SCAN+rVV10": {"on_each_member's_sign": {"agree": 3, "disagree": 0}, "on_each_pair's_order": {"agree": 3, "disagree": 0}, "mean_difference": -0.0267, "mean_absolute_difference_as_percent_of_the_mean_size": 4.2, "mean_absolute_difference_in_changes_between_members_as_percent_of_their_mean_size": 1.9}, "RPBE against r²SCAN+rVV10": {"on_each_member's_sign": {"agree": 0, "disagree": 3}, "on_each_pair's_order": {"agree": 1, "disagree": 2}, "mean_difference": 1.05, "mean_absolute_difference_as_percent_of_the_mean_size": 166.3, "mean_absolute_difference_in_changes_between_members_as_percent_of_their_mean_size": 182.7}}}, {"quantity": "the reaction energy, in eV", "methods_and_checks": ["A model of a step in thermal atomic layer etching. Materials and reagents are varied systematically, so this pair needn't be a known or workable etch. A star marks what is bound to the surface. Each gas is the one written molecule, though some would condense or form dimers, as those of Al and Ga do strongly. Plane-wave PAW DFT on slabs in the DFT code, with no zero-point terms. A learned potential proposed the structures, r²SCAN+rVV10 converged them, and any other method is a single point on those. This sort missed our check against the temperatures at which chlorosilanes begin to exchange Cl for F on fluoride powders, which tests only an order. Over 14 cases, the path's highest point over the free reagent in r²SCAN+rVV10 put 16 of 22 like pairs (73%) in the measured order, where the mark was 75% and chance gives 50%. No other reagent or sort of surface was tested. Si(CH₃)₄, which doesn't react, lay above SiCl₄ on 5 of the 5 fluorides that have both values, where the mark was 5 of 6. No single step's measured barrier was found. RPBE has no dispersion term, so can put a state that dispersion binds, as it does a large adsorbed molecule, far too high. The methods' agreement is therefore also counted without it. A search with twice the effort and another seed led DFT to a highest saddle or a product over 0.1 eV lower in 8 of 28 repeated cases (by up to 1.19 eV), and to another sort of outcome in 3. On bare oxides alone, it found a lower one in 4 of 7. "], "members": [{"member": "Al", "note": "F* + Al(CH₃)₃ → CH₃* + AlF(CH₃)₂. It's on the prepared surface, which can rebuild to a lower form. Its own record lists a doubt.", "r²SCAN+rVV10": 0.23, "HSE06-D3(BJ)": 0.17, "rev-vdW-DF2": 0.22, "RPBE": 0.39, "ωB97M-V": 0.18}, {"member": "B", "note": "F* + B(CH₃)₃ → CH₃* + BF(CH₃)₂. It's on the prepared surface, which can rebuild to a lower form. Its own record lists a doubt.", "r²SCAN+rVV10": 0.76, "HSE06-D3(BJ)": 0.66, "rev-vdW-DF2": 0.75, "RPBE": 0.88, "ωB97M-V": 0.69}, {"member": "Ga", "note": "F* + Ga(CH₃)₃ → CH₃* + GaF(CH₃)₂. It's on the prepared surface, which can rebuild to a lower form. Its own record lists a doubt.", "r²SCAN+rVV10": 1.0, "HSE06-D3(BJ)": 0.93, "rev-vdW-DF2": 0.96, "RPBE": 1.09, "ωB97M-V": 0.97}, {"member": "In", "note": "F* + In(CH₃)₃ → CH₃* + InF(CH₃)₂. It's on the prepared surface, which can rebuild to a lower form. Its own record lists a doubt.", "r²SCAN+rVV10": 1.02, "HSE06-D3(BJ)": 0.99, "rev-vdW-DF2": 0.99, "RPBE": 1.12, "ωB97M-V": 1.04}], "agreement": {"margin": 0.03, "all methods but RPBE": {"on_each_member's_sign": {"agree": 4, "disagree": 0}, "on_each_pair's_order": {"agree": 5, "disagree": 0, "too_close_to_tell": 1}}, "all methods": {"on_each_member's_sign": {"agree": 4, "disagree": 0}, "on_each_pair's_order": {"agree": 5, "disagree": 0, "too_close_to_tell": 1}}, "HSE06-D3(BJ) against r²SCAN+rVV10": {"on_each_member's_sign": {"agree": 4, "disagree": 0}, "on_each_pair's_order": {"agree": 5, "disagree": 0, "too_close_to_tell": 1}, "mean_difference": -0.065, "mean_absolute_difference_as_percent_of_the_mean_size": 8.6, "mean_absolute_difference_in_changes_between_members_as_percent_of_their_mean_size": 8.4}, "rev-vdW-DF2 against r²SCAN+rVV10": {"on_each_member's_sign": {"agree": 4, "disagree": 0}, "on_each_pair's_order": {"agree": 5, "disagree": 0, "too_close_to_tell": 1}, "mean_difference": -0.0225, "mean_absolute_difference_as_percent_of_the_mean_size": 3.0, "mean_absolute_difference_in_changes_between_members_as_percent_of_their_mean_size": 4.2}, "ωB97M-V against r²SCAN+rVV10": {"on_each_member's_sign": {"agree": 4, "disagree": 0}, "on_each_pair's_order": {"agree": 5, "disagree": 0, "too_close_to_tell": 1}, "mean_difference": -0.0325, "mean_absolute_difference_as_percent_of_the_mean_size": 5.6, "mean_absolute_difference_in_changes_between_members_as_percent_of_their_mean_size": 11.1}, "RPBE against r²SCAN+rVV10": {"on_each_member's_sign": {"agree": 4, "disagree": 0}, "on_each_pair's_order": {"agree": 5, "disagree": 0, "too_close_to_tell": 1}, "mean_difference": 0.118, "mean_absolute_difference_as_percent_of_the_mean_size": 15.6, "mean_absolute_difference_in_changes_between_members_as_percent_of_their_mean_size": 8.8}}}]}